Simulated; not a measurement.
{"step": "MoH2Cp2* → MoH2(Cp)* + (Cp)*", "covered_by": "Si*, 26 in the cell, or 15.7 a nm²", "abbreviations": {"Cp": "cyclopentadienyl, C5H5"}, "face": "tetragonal MoSi₂(112)", "about": "Part of a network of reactions for the thermal atomic layer deposition of MoSi2 on itself. The slab was cut from the crystal at rev-vdW-DF2's lattice (a = 3.215, c = 7.867 Å), and is 8.3 Å thick, with its lowest 57% of atoms held and Si outermost. In rev-vdW-DF2 it had the lowest surface energy of 19 endings of 9 low-index faces that aren't polar, each in its smallest cell, at chemical potentials midway between those of the film's equilibria with its two neighbouring solids. In rev-vdW-DF2's tests of this slab with Cl, CO and an adatom, a finer k-mesh than the energies' moved an energy of adsorption by up to 0.02 eV (1.8%), a wider cell (where the site was the same) by 0.03 eV (2.3%), and more held layers by 0.09 eV (7.4%), where the percentages are of those energies' mean size. Its outer atoms shift off their symmetric places, in patterns that lie within 0.02 eV a cell of one another. The film is taken to be this form of the crystal, though it may grow in another, or be amorphous.", "method": "Plane-wave PAW DFT in our DFT code. rev-vdW-DF2 made the structures and vibrations, from starts that learned potentials proposed, and r²SCAN+rVV10, optB88-vdW and RPBE are single points on those structures. optB88-vdW is close kin to rev-vdW-DF2, so their agreement shows little. RPBE has no dispersion, so it binds large fragments too weakly, to the slab and to each other. A star marks what is adsorbed. Energies are electronic, with no zero-point energy unless they say so. PET-MAD ran with D3 dispersion. The slab is Mo32Si80, with its lowest 64 atoms held, in a cell of 1.65 nm² by 30 Å, with a dipole correction. Its k-mesh is 2×2 shifted for structures and 2×2 shifted for energies, which are extrapolated from a Gaussian smearing of 0.2 eV. Each energy had a search for lower electronic states. rev-vdW-DF2's also tested for a magnet, and the other methods have spin only where it found one. In a bond or a structure the slab's atoms are marked (s) and the layer's (l), and z is from the slab's highest atom under the layer alone. Atoms count as bonded within 1.22 times the sum of their covalent radii plus 0.1 Å, and hollows of different stacking aren't told apart. Wavenumbers are with the slab held still, so by the reduced mass the stretch of a bond to one of its atoms is too low, by up to about half where that atom is much the lighter. The layer is held still too, so the stretch of a heavy atom's bond to one of its light atoms can be several times too low. The layer serves as the surface. Its atoms stay near their places in the lowest arrangement found in which all touch the slab, and none of the slab's moves by over about 1.8 Å. Each energy is taken against that layer alone. Whatever the equation names is added to the whole layer. Whether such a layer would form, or last at a process's temperature, isn't tested here. Each reactant and product is at its lowest found, in a cell of its own with the whole layer.", "the_layer_alone_in_rev-vdW-DF2": {"copies_by_their_bonds": {"Si to 1 Si": 10, "Si to 1 Mo and 2 Si": 4, "Si to 1 Mo and 3 Si": 4, "Si to 1 Mo and 4 Si": 2, "Si to 2 Si": 2, "Si to 1 Mo and 1 Si": 2, "Si to 4 Si": 1, "Si to 3 Si": 1}, "contacts_of_bonding_length_between_copies": {"Si–Si": 41}, "it_rebuilds_the_face": "It moves atoms of the slab by up to about 1.4 Å."}, "search": "The learned potential PET-MAD began 32 scans, and refined the lowest. Another search began from a low pose of MoH2Cp2* that DFT had relaxed. DFT tried only the lowest few paths, and a lower one may exist. Moves between sites are taken to be faster than the step.", "known_errors": ["Against 15 barriers of small molecules on Ru, Rh, Ir and NiAl, derived from measurements (three are those of functionals that match molecular beams, one of them RPBE), the mean absolute error was 0.41 eV (46% of the mean size) in rev-vdW-DF2, 0.50 (55%) in r²SCAN+rVV10, 0.35 (39%) in optB88-vdW and 0.16 (18%) in RPBE. On average rev-vdW-DF2 put the 7 from the gas 0.56 eV (77%) too low, the 5 splittings on the surface 0.29 eV (31%) too low and the 3 recombinations 0.28 eV (22%) too high. In rev-vdW-DF2, 29 differences between them of over 0.2 eV (0.87 on average) were 58% off, and 86% had the right sign. So rev-vdW-DF2 missed our pass mark (0.2 eV and 25%, with differences under 50% off and 85% right in sign). RPBE met it. Trends between faces are barely tested. No measured case had a halogen, a precursor or a large ligand, or was on Mo or a silicide.", "In all 26 whole reactions that were checked against tabulated enthalpies (of metal halides, carbonyls and RuO₄), all four methods put the way from the gaseous precursor to the film too far uphill, by a mean 1.6 to 1.9 eV a molecule (47% to 57% of the mean size). Their spread doesn't show this error, and how it's shared among the steps is unknown.", "That check is of clean faces. Among spectators only two values were checked, water's binding among O on Ru and CO's barrier to burning among O on Rh (with 0.44 of a layer, against the measured 0.5), and the mean absolute error was 0.18 eV (20% of the mean size) in rev-vdW-DF2, 0.33 (37%) in r²SCAN+rVV10, 0.18 (21%) in optB88-vdW and 0.27 (30%) in RPBE. These are too few for a pass.", "A lower arrangement may exist. A fragment that is no step's reactant has seldom had such a start.", "Of 161 random states and tops on covered faces, a search twice as long from another seed found one lower by over 0.1 eV for 29 (18%), by 1.12 eV at most, and only a higher one for 25. It found one for 1 of the 2 that had none.", "In 14 random cases with no spin in the narrower cells, VASP's r²SCAN+rVV10 gave the saddles' heights over their two ends within 0.008 eV of this program's on average (1.0% of their mean size), and 0.04 eV at worst."], "outcome": "On the lowest proposed path DFT found no saddle, and its products relaxed straight back to the reactants. The path may rise further, so the barrier is a lower bound for it. The top is no stationary point: DFT relaxed it with its reacting coordinates held where PET-MAD's path was highest, and with springs on any other bond within the adsorbate that was about to part.", "top_above_the_reactants_eV": {"covered": {"r²SCAN+rVV10": 0.71, "optB88-vdW": 0.97, "RPBE": 0.9}}, "top_above_the_free_molecule_eV": {"covered": {"rev-vdW-DF2": -1.19, "r²SCAN+rVV10": -1.35, "optB88-vdW": -1.44, "RPBE": 0.28, "range": "1.72 eV, 162% of their mean size (0.25 eV without RPBE)", "signs": "differ, but only by RPBE's"}, "clean": {"rev-vdW-DF2": -0.15, "r²SCAN+rVV10": -0.2, "optB88-vdW": -0.23, "RPBE": 1.09}}, "rates": {"about": "By transition-state theory, at kT/h over the highest in free energy of the top and the two sides, with no tunnelling, diffusion or count of equivalent paths. Where two fragments meet, a constant is per site, and is to be multiplied by both coverages. The adsorbate's atoms vibrate harmonically on a rigid slab, with imaginary modes and those under 50 cm⁻¹ raised to that, which understates the entropy of what is loosely bound. They leave out the layer's own vibrations and the entropy of its arrangements. The products apart have no energy here, so no rise to them is counted.", "°C": [200, 300, 400], "forward": {"rev-vdW-DF2_zero_point_change_to_the_top_eV": -0.07, "rev-vdW-DF2_prefactor_over_the_top_at_300_°C_per_s": "3.5e+11", "log10_rate_constant_per_s": {"rev-vdW-DF2": [4.3, 5.5, 6.5], "r²SCAN+rVV10": [4.7, 5.9, 6.8], "optB88-vdW": [1.9, 3.6, 4.8], "RPBE": [2.6, 4.2, 5.3], "range": [2.8, 2.3, 2.0], "range_without_RPBE": [2.8, 2.3, 2.0]}}, "from_the_gas": {"about": "Of an ideal gas that is trapped at every collision, and then either leaves or takes this step, on 15 sites a nm².", "collisions_per_site_and_s_at_10_Pa": [5300.0, 4900.0, 4500.0], "log10_chance_per_collision": {"rev-vdW-DF2": [0.0, 0.0, 0.0], "r²SCAN+rVV10": [0.0, 0.0, 0.0], "optB88-vdW": [0.0, 0.0, 0.0], "RPBE": [-9.0, -8.4, -7.9], "range": [9.0, 8.4, 7.9], "range_without_RPBE": [0.0, 0.0, 0.0]}}}, "in_rev-vdW-DF2": {"apart": {"MoH2Cp2*": "Mo to 1 Si"}, "along_the_path": {"before": {"eV_against_the_top_on_the_structures_mesh": -0.03, "parting_Mo1–C4_Å": 2.63, "bonded": "Mo to 2 Si; C to 1 Si"}, "top": {"eV_against_the_top_on_the_structures_mesh": 0.0, "parting_Mo1–C4_Å": 2.48, "bonded": "Mo to 2 Si; C to 1 Si; H to 1 Si"}}, "at_the_top": {"bonds_to_the_slab_Å": {"Mo1–Si(l)": [2.45, 2.59], "C2–Si(l)": [1.95], "H23–Si(l)": [1.87]}, "own_bonds_Å": {"Mo1–C4": 2.48, "C2–C4": 1.5, "Mo1–C6": 2.51, "C4–C6": 1.4, "C6–C8": 1.45, "C2–C10": 1.47, "C8–C10": 1.36, "Mo1–C12": 2.32, "Mo1–C14": 2.28, "C12–C14": 1.43, "Mo1–C16": 2.32, "C14–C16": 1.44, "Mo1–C18": 2.38, "C16–C18": 1.42, "Mo1–C20": 2.36, "C12–C20": 1.43, "C18–C20": 1.42, "Mo1–H22": 1.72, "Mo1–H23": 1.75}, "bader_charge_e": -0.68, "bader_charges_e": {"Mo1": 0.96, "C2": -0.57, "C4": -0.15, "C6": -0.1, "C8": -0.04, "C10": -0.05, "C12": -0.13, "C14": -0.15, "C16": -0.14, "C18": -0.1, "C20": -0.1}, "work_function_eV": {"the_layer_alone": 4.7, "with_it": 4.09}, "wavenumbers_cm-1": "50 56 72 81 114 128 136 168 187 208 284 330 345 356 366 462 569 582 595 638 686 738 744 760 772 784 798 806 817 820 824 835 869 875 892 901 907 927 984 993 995 1022 1045 1053 1060 1094 1106 1203 1242 1261 1338 1358 1359 1389 1407 1411 1512 1722 1786 2918 3099 3107 3117 3118 3131 3133 3150 3155 3171", "structure_Å": "Mo1 0.00 0.00 4.29; C2 -0.54 -3.24 4.39; H3 -1.07 -4.11 3.98; C4 -1.36 -2.02 4.73; H5 -2.32 -1.81 4.27; C6 -0.96 -1.56 6.00; H7 -1.52 -0.86 6.60; C8 0.07 -2.46 6.50; H9 0.59 -2.35 7.45; C10 0.30 -3.45 5.58; H11 1.05 -4.24 5.66; C12 1.19 1.97 4.59; H13 1.04 2.88 4.01; C14 2.10 0.91 4.28; H15 2.77 0.87 3.43; C16 2.06 -0.04 5.36; H17 2.66 -0.94 5.45; C18 1.14 0.46 6.32; H19 0.89 -0.01 7.27; C20 0.59 1.67 5.85; H21 -0.15 2.29 6.36; H22 -1.49 0.71 4.75; H23 -1.16 -0.41 3.05; Si(l) 0.52 -2.24 3.10; Si(l) -0.74 1.26 2.33"}}, "notes": ["On the clean face, the reactants are still whole on both sides of the saddle, so it only changes how they're bound. "], "doubts": ["Some of these results are doubtful; see the notes after them."], "notes_on_the_results": {"doubts": ["MoH2Cp2* moves distant atoms of the slab or the layer by up to 1.55 Å, so its energy may include a change of the face itself.", "In rev-vdW-DF2 1 of 4 starts of MoH2Cp2* didn't stay as they were. The lowest of those became MoHCp2* + H*, 0.28 eV above the given state, which may be short-lived.", "The top moves an atom of the slab or the layer by 1.06 Å, so it doesn't simply lie on the face as that was cut.", "The layer itself may not last. In rev-vdW-DF2 a structure of it in which a copy rose out of contact with the slab lay 0.45 eV lower, and was set aside.", "Another path has a saddle in rev-vdW-DF2, at +1.02 eV from this top."]}, "run_times": ["a search for a fragment's layers with the learned potential PET-MAD (151 atoms): 5,990 s on 16 vCPUs (AMD EPYC).", "anneals by molecular dynamics, and relaxations with a learned potential, and not DFT, 2 runs (138 to 140 atoms): 32 to 97 s each on one shared H100.", "relaxations with a learned potential, and not DFT, 2 runs (138 to 140 atoms): 2 s each on one shared H100.", "rev-vdW-DF2 relaxation of a slab in our DFT code, 12 runs (138 to 140 atoms): 125 to 1,508 s each on 16 vCPUs (AMD EPYC, Intel Xeon).", "rev-vdW-DF2 single point on a slab in our DFT code, with a search for lower electronic states, 4 runs (138 to 161 atoms): 54 to 273 s each on 16 vCPUs (AMD EPYC, Intel Xeon).", "a search for a fragment's poses with the learned potential PET-MAD (161 atoms): 2,382 s on 16 vCPUs (Intel Xeon).", "a search for a step's saddles with the learned potential PET-MAD, 2 runs (161 atoms): 5,647 to 5,657 s each on 16 vCPUs (AMD EPYC, Intel Xeon).", "rev-vdW-DF2 search for a saddle and its ends in our DFT code, with the learned potential PET-MAD choosing the steps, 2 runs (161 atoms): 20,538 to 33,483 s each on 16 vCPUs (Intel Xeon).", "r²SCAN+rVV10 single point on a slab in our DFT code, with a search for lower electronic states, 2 runs (138 to 161 atoms): 135 to 499 s each on 16 vCPUs (AMD EPYC, Intel Xeon).", "optB88-vdW single point on a slab in our DFT code, with a search for lower electronic states, 2 runs (138 to 161 atoms): 101 to 103 s each on 16 vCPUs (AMD EPYC, Intel Xeon).", "RPBE single point on a slab in our DFT code, with a search for lower electronic states, 2 runs (138 to 161 atoms): 77 to 82 s each on 16 vCPUs (Intel Xeon).", "rev-vdW-DF2 force constants of an adsorbate by finite differences in our DFT code, 4 runs (161 atoms): 1,419 to 3,666 s each on 16 vCPUs (AMD EPYC, Intel Xeon)."]}